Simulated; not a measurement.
{"formula": "K3NpV2S6", "space_group": "C2/m", "property": "electric field gradients and quadrupole couplings", "method": {"name": "r²SCAN", "program": "dft", "known_error": "In our tests on 74 crystals, none a known magnet or with a U, 83 quadrupole couplings lay typically 10% from the measured ones, but small ones can be far off, and in four salts with nearly degenerate d orbitals Fe's Mössbauer splittings were mostly 1.6 to 3 times too large."}, "notes": ["The gradients are for atoms at rest. Vzz is the tensor's principal value of largest size. A coupling is the size of eQVzz/h, for the isotope's tabulated quadrupole moment Q (Stone, IAEA, INDC(NDS)-0833, 2021). A site's number counts its element's sites in the structure's order.", "Spin–orbit coupling is left out, which can move the gradients at and beside Np. In our tests it moved some heavy elements' by next to nothing, and Bi's in Bi₂Se₃ by over half.", "The gradients are those of the magnetic state, whose order, uneven filling of the orbitals or slight distortion can give a site a gradient or an asymmetry that the structure's symmetry forbids. Where it makes a site's atoms differ, the largest is given. An NQR line leaves out the hyperfine field of that order, which would split it.", "The remaining notes are on the crystal's structure and ground state.", "A partly filled 5f shell has several states in r²SCAN, and a calculation can end in one that is up to 0.1 eV per atom above the lowest, with another gap and another ranking of the magnetic orders.", "The ground state's moments on neptunium are the spins alone, without the orbital moments that spin–orbit coupling brings. The real moments on neptunium, and their order, may be quite different, or they may vanish.", "Without a U, r²SCAN can turn an insulating sulfide or selenide with moments into a metal, as r²SCAN did GaV₄S₈ in our tests, though most such metals had no gap in HSE06 either.", "r²SCAN can give a metal moments that are too large, or that the real one lacks, and can choose the wrong order."], "caution": "The crystal's structure or ground state is in some doubt; see the notes after the results.", "structure": {"cell": {"a": 6.599, "b": 11.43, "c": 7.559, "beta": 107}, "sites": [["K", "2a", 0, 0, 0], ["K", "4g", 0, 0.3362, 0], ["Np", "2d", 0, 0.5, 0.5], ["V", "4h", 0, 0.1669, 0.5], ["S", "4i", 0.2094, 0, 0.6885], ["S", "8j", 0.2401, 0.3233, 0.6895]], "relaxed_in": "r²SCAN", "starting_structure": "a calculated one from the Alexandria database"}, "values": {"sites": {"K1": {"Vzz_1e21_V_per_m2": -3.04, "asymmetry": 0.01, "isotope": "39K", "quadrupole_coupling_size_MHz": 4.43, "highest_NQR_line_MHz": 2.21}, "K2": {"Vzz_1e21_V_per_m2": -2.89, "asymmetry": 0.06, "isotope": "39K", "quadrupole_coupling_size_MHz": 4.21, "highest_NQR_line_MHz": 2.11}, "Np": {"Vzz_1e21_V_per_m2": null}, "V": {"Vzz_1e21_V_per_m2": 2.45, "asymmetry": 0.08, "Vzz_axis": "at 56° to its shortest bond (to S)", "isotope": "51V", "quadrupole_coupling_size_MHz": 3.08, "highest_NQR_line_MHz": 0.661}, "S1": {"Vzz_1e21_V_per_m2": -2.65, "asymmetry": 0.33, "isotope": "33S", "quadrupole_coupling_size_MHz": 4.44, "highest_NQR_line_MHz": 2.26}, "S2": {"Vzz_1e21_V_per_m2": -2.68, "asymmetry": 0.31, "isotope": "33S", "quadrupole_coupling_size_MHz": 4.5, "highest_NQR_line_MHz": 2.29}}}, "ground_state": {"method": "r²SCAN", "program": "dft", "energy_above_hull_meV_per_atom": 22, "magnetic_order": "ferromagnetic", "kind_of_order_is_decided_in_this_method": false}, "notes_on_the_results": {"notes": ["In 10²¹ V/m², Vzz comes out as +21.5 (asymmetry 0.02) at Np. That isn't given as a value, since the f shell may be partly filled, and this calculation can't be relied on for which of its orbitals are filled.", "By Löwdin's projections, V's d orbitals hold 3.62 electrons, and dxy + dx²−y² − (dxz + dyz)/2 − dz² is +0.16, with z along the axis of Vzz. These counts move charge from anions to cations, so they compare only between sites with like neighbours, and to about 0.03 electron. A positive imbalance makes Vzz more positive, but uneven p orbitals, which aren't counted, often outweigh it.", "At K1, K2, S1 and S2, a coarser mesh of k-points may change the gradient by up to a quarter, or by 0.04 × 10²¹ V/m² where it is small.", "The remaining notes are on the crystal's structure and ground state.", "The magnetic order is undecided, since the lowest states are too close to rank with confidence.", "The ground state's Fermi level lies about 0.1 eV below a gap of about 0.7 eV, with 1 hole between them for every 12 atoms. r²SCAN puts the filled 5f levels of neptunium too high and the empty ones too low, which can close a gap, and then makes its magnetic order unreliable."]}, "run_times": {"this_property": ["r²SCAN single point with electric field gradients, 2 runs (12 atoms, spin-polarised): 73 s (384 k-points) and 2.2 min (800 k-points) on 16 vCPUs (Intel Xeon).", "r²SCAN single point (12 atoms, 384 k-points, spin-polarised): 1.7 min on 16 vCPUs (Intel Xeon).", "Together these used 83 vCPU-minutes."]}}